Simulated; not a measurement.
{"formula": "Y5RuAg2", "space_group": "Pbam", "property": "relaxed structure and formation energy", "method": {"name": "r²SCAN", "program": "dft", "known_error": "On alloys and other crystals with few anions or none in our tests, it missed measured formation enthalpies by 0.05 eV per atom and volumes by 1.5% on average. Its competing phases and elements may have used any of our builds. Put on one zero, their energies agreed within 0.13 meV per atom in nine of ten, but about one magnetic run in fifty ended in another state."}, "notes": ["A learned potential took the relaxation's first steps, and DFT finished it. No distortion of lower symmetry was looked for, except any that an order of spins or orbitals brings, so the crystal may be unstable against one.", "The hull is built from a list of measured and predicted phases of these elements, in the same method. Most of those were relaxed by a learned potential and then loosely by DFT, which in a few left the potential's cell as it was.", "In our tests the cohesive energies of 22 transition metals missed by 0.4 eV per atom on average, and a compound carries its elements' errors in proportion.", "The states at the Fermi level are averaged over about 0.1 eV.", "A label such as Y1 counts that element's sites, in the structure's order.", "The formation energy is relative to hcp Y (ferromagnetic in r²SCAN, unlike the real metal; the moments lower that metal by about 40 meV per Y atom), hcp Ru and fcc Ag.", "Our list of phases has no other structure of this formula, so none was compared."], "values": {"formation_energy_eV_per_atom": -0.277, "energy_above_hull_meV_per_atom": 31, "cohesive_energy_eV_per_atom": 4.36, "band_gap_eV": 0.0, "states_at_fermi_level_per_eV_per_atom": 0.81, "unenhanced_sommerfeld_coefficient_mJ_per_K2_per_mol_of_atoms": 1.91, "density_g_per_cm3": 6.18, "volume_Å3_per_atom": 25.57, "magnetic_order": "none", "dimensions_of_bonding": 3, "is_polar": false, "nearest_neighbours_Å": {"Y–Ru": 2.63, "Y–Ag": 3.0}, "neighbours": {"Y1": "4 Ag at 3.10 Å, 8 Y (6 at 3.49 and 2 at 3.66 Å) and 2 Ru at 3.58 Å", "Y2": "1 Ru at 2.63 Å, 4 Ag (2 at 3.15 and 2 at 3.35 Å) and 8 Y at 3.49 to 3.74 Å", "Y3": "2 Ru at 2.92 Å, 3 Ag (1 at 3.00, 1 at 3.11 and 1 at 3.36 Å) and 7 Y at 3.27 to 3.68 Å", "Ru": "8 Y (2 at 2.63, 4 at 2.92 and 2 at 3.58 Å)", "Ag": "9 Y at 3.00 to 3.36 Å"}, "shortest_distances_of_other_pairs_Å": {"Ag–Ag": 3.89}, "lowest_mixture_of_other_formulas": [{"formula": "YAg", "space_group": "Pm-3m", "share_of_atoms": 0.5, "formation_energy_eV_per_atom": -0.323, "structure_is_from": "the Materials Project"}, {"formula": "Y3Ru", "space_group": "Pnma", "share_of_atoms": 0.5, "formation_energy_eV_per_atom": -0.293, "structure_is_from": "the Materials Project"}], "energy_above_that_mixture_meV_per_atom": 31}, "structure": {"cell": {"a": 7.152, "b": 11.825, "c": 4.838}, "sites": [["Y", "2a", 0, 0, 0], ["Y", "4g", 0.1474, 0.296, 0], ["Y", "4h", 0.1778, 0.5866, 0.5], ["Ru", "2c", 0, 0.5, 0], ["Ag", "4h", 0.0806, 0.8428, 0.5]], "relaxed_in": "r²SCAN", "before_relaxation": {"source": "a calculated one from the Alexandria database", "space_group": "Pbam", "cell": {"a": 6.969, "b": 11.966, "c": 4.924}, "sites": [["Y", "2a", 0, 0, 0], ["Y", "4g", 0.1444, 0.292, 0], ["Y", "4h", 0.1741, 0.59, 0.5], ["Ru", "2c", 0, 0.5, 0], ["Ag", "4h", 0.0908, 0.8456, 0.5]]}}, "notes_on_the_results": {"notes": ["No lower state came from starting with parallel or opposed spins."]}, "run_times": {"relaxation_and_ground_state": ["The learned potential PET-MAD, first guess at the structure, which DFT may not use (16 atoms): 17 s on 4 vCPUs (AMD EPYC).", "r²SCAN single point, 2 runs (16 atoms): 31 s (96 k-points, light settings) and 40 s (24 k-points, spin-polarised) on 4 vCPUs (Intel Xeon).", "r²SCAN single point, 19 runs (16 atoms): from 13 s to 80 s (both of those: 96 k-points, spin-polarised, light settings) on 16 vCPUs (Intel Xeon), summing to 9.4 min.", "r²SCAN relaxation (16 atoms, 96 k-points, 6 steps): 27 s on 16 vCPUs (Intel Xeon).", "r²SCAN single point with band energies (16 atoms, 120 k-points, bands at 127 k-points): 49 s on 16 vCPUs (Intel Xeon).", "Together these used 2.9 vCPU-hours."]}}